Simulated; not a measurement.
{"material": "P-6m2 WC(10-11) on Fd-3m LiZn(111)", "family": "joints between two conductors", "design": {"substrate": "LiZn", "film": "WC", "fit": 1}, "method": "One abrupt interface between two stoichiometric slabs in vacuum, at 0 K, with the film strained to the substrate. Indices are on the axes of each space group's standard setting. Each crystal was relaxed beforehand in r²SCAN+rVV10 in VASP. The learned potential PET-MAD ranked its faces and endings, and with D3 chose the arrangement, and but for magnetic metals and some other magnets set the film's thinning and inner displacements and each slab's far face, which DFT holds as they are. r²SCAN+rVV10 in our DFT code (PAW, 480 eV, dipole correction) relaxed up to 6 Å on each side of the interface, and the same atoms of each slab alone, for up to three pairs of endings. The values are those of the pair with the highest work of separation less the cost of its two cuts, which is the potential's less what the bare slabs gain in DFT.", "check_against_measurements": {"summary": "The works were compared with published values for 30 pairs. The 6 pairs of solid elements, whose values rest on estimated surface energies, were 0.27 J/m² off (root mean square), but the 24 of a metal on a carbide, nitride or boride, mostly measured as liquid drops and then raised by 28% (the median by which the solid metals' calculated surface energies exceed their liquids' measured surface tensions), were 1.3 J/m² too high on average, and their differences hardly beat predicting none (1.15 against 1.26 J/m²). The work functions of 41 faces, nearly all of elements, were 0.31 eV off, and 0.11 eV too low on average. Works between other compounds, and the distance, are unchecked. About a fifth of the library was added after this comparison: most of its magnets, ordered alloys and semimetals, every crystal of over 24 atoms, and those with Pr, Nd or a noble gas.", "properties": {"work of separation": {"bar": "missed, with an error in a change of 1.18 J/m², against a bar of 0.45 and 1.44 for predicting no change", "least_change_taken_as_resolved": "1.45 J/m²"}, "contact potential": {"bar": "missed, with an error in a change of 0.41 eV, against a bar of 0.30 and 0.82 for predicting no change", "least_change_taken_as_resolved": "0.45 eV"}}}, "warnings": ["Nothing tests how far the two crystals would react in time, or whether this interface could be grown. Other faces, endings or oxygen contents can give very different values."], "substrate": {"formula": "LiZn", "space_group": "Fd-3m", "lattice_lengths_A": [6.076, 6.076, 6.076], "face": "(111)", "cells_in_the_ending": 1, "outer_planes_before_relaxing": "Li, Zn at 0.9 Å, Zn at 1.8 Å, Li at 2.6 Å", "on_the_relaxed_bare_face": "each element's outermost atom lies at a depth of 0.0 Å for Li and 1.2 Å for Zn", "bare_work_function_eV": 2.98}, "film": {"formula": "WC", "space_group": "P-6m2", "lattice_lengths_A": [2.905, 2.905, 2.833], "face": "(10-11)", "cells_in_the_ending": 1, "outer_planes_before_relaxing": "W, C at 0.3 Å, W at 1.9 Å, C at 2.2 Å", "on_the_relaxed_bare_face": "each element's outermost atom lies at a depth of 0.0 Å for W and 0.2 Å for C", "note": "The lattice lengths are the unstrained crystal's, and the bare levels the strained film's.", "bare_work_function_eV": 4.24}, "fit": "6 cells of WC(10-11) on 4 of LiZn(111), with [10-1-2] along [1-21], in 64.0 Å² and 148 atoms; the film is strained by −1.4% and −1.8% in the plane and +0.9% along its normal", "values": {"work_of_separation_J_per_m2": 2.62, "shortest_distance_across_A": 2.06, "contact_potential_eV": 1.27}, "standard_errors": {}, "definitions": {"work_of_separation_J_per_m2": "The energy to part the interface into two relaxed slabs, with the film still strained.", "shortest_distance_across_A": "The shortest distance between an atom of the substrate and one of the film.", "contact_potential_eV": "The film's work function less the substrate's, on the bare faces that join."}, "search": ["the learned potential PET-MAD, with D3's dispersion, relaxed 32 placings, and has a work of separation of 3.02 J/m² for this one", "LiZn ends, before relaxing and in one cell of its face, in Li, Zn at 0.9 Å, Zn at 1.8 Å, Li at 2.6 Å", "WC ends, before relaxing and in one cell of its face, in W, C at 0.3 Å, W at 1.9 Å, C at 2.2 Å"], "other_endings": [], "bonding": "shortest distance across 2.06 Å (C–Li, the film's atom first); contacts within 1.17 times their covalent radii and 0.7 Å of both atoms' shortest: C–Li 6.3 per nm² at 2.06–2.18 Å, W–Li 12.5 per nm² at 2.56–2.73 Å, W–Zn 15.6 per nm² at 2.66–3.14 Å", "structure": {"cell_A": [[0.0, 7.442, 0.0], [-8.593, 0.0, 0.0], [0.0, 0.0, 40.32]], "symbols": "Li Zn Zn Li Li Zn Zn Li Li Zn Zn Li Li Zn Zn Li Li Zn Zn Li Li Zn Zn Li Li Zn Zn Li Li Zn Zn Li Li Zn Zn Li Li Zn Zn Li Li Zn Zn Li Li Zn Zn Li Li Zn Zn Li Li Zn Zn Li Li Zn Zn Li Li Zn Zn Li C W C W C W C W C W C W C W C W C W C W C W C W C W C W C W C W C W C W C W C W C W C W C W C W C W C W C W C W C W C W C W C W C W C W C W C W C W C W C W C W C W C W", "substrate_atoms": 64, "positions_from_the_learned_potential_A": [[-4.3, 0.01, 7.06], [-2.15, 1.24, 8.25], [-4.3, 2.48, 8.72], [-4.3, 0.0, 9.73], [-2.15, 1.24, 10.74], [-4.3, 2.48, 11.44], [-4.3, 0.0, 12.35], [-2.15, 1.24, 13.23], [-4.3, 2.48, 14.1], [-4.3, 0.0, 14.98], [-2.14, 1.24, 15.85], [-4.27, 2.46, 16.66], [-4.27, 7.38, 17.56], [-2.19, 1.15, 18.92], [-4.5, 2.28, 19.17], [-2.25, 3.41, 20.04], [-6.44, 3.73, 7.06], [-4.3, 4.96, 8.25], [-6.45, 6.2, 8.72], [-6.44, 3.72, 9.73], [-4.29, 4.96, 10.74], [-6.44, 6.2, 11.44], [-6.44, 3.72, 12.35], [-4.3, 4.96, 13.23], [-6.44, 6.2, 14.1], [-6.44, 3.72, 14.98], [-4.31, 4.96, 15.85], [-6.46, 6.22, 16.74], [-6.34, 3.65, 17.47], [-4.27, 4.87, 18.91], [-6.48, 6.16, 19.34], [-4.2, 7.12, 20.04], [-8.59, 0.01, 7.06], [-6.45, 1.24, 8.25], [-0.0, 2.48, 8.72], [-8.59, 0.0, 9.73], [-6.44, 1.24, 10.74], [-0.0, 2.48, 11.44], [0.0, 0.0, 12.35], [-6.44, 1.24, 13.23], [0.0, 2.48, 14.1], [0.0, 0.0, 14.98], [-6.44, 1.24, 15.85], [-8.58, 2.5, 16.74], [-0.1, 7.37, 17.47], [-6.56, 1.14, 18.49], [-8.56, 2.43, 19.34], [-6.52, 3.68, 19.83], [-2.15, 3.73, 7.06], [-0.0, 4.96, 8.25], [-2.15, 6.2, 8.72], [-2.15, 3.72, 9.73], [-8.59, 4.96, 10.74], [-2.15, 6.2, 11.44], [-2.15, 3.72, 12.35], [0.0, 4.96, 13.23], [-2.15, 6.2, 14.1], [-2.15, 3.72, 14.98], [-0.01, 4.96, 15.85], [-2.18, 6.18, 16.66], [-2.17, 3.66, 17.56], [-8.48, 4.86, 18.49], [-1.95, 6.0, 19.17], [-8.53, 7.4, 19.84], [-3.94, 6.07, 33.26], [-2.51, 0.17, 32.97], [-3.94, 0.69, 31.4], [-3.94, 6.01, 31.1], [-2.51, 6.51, 29.49], [-3.94, 0.65, 29.18], [-2.51, 1.15, 27.59], [-2.51, 6.46, 27.27], [-3.94, 6.97, 25.69], [-2.51, 1.12, 25.38], [-2.5, 5.35, 23.81], [-3.95, 6.94, 23.48], [-2.53, 0.01, 21.94], [-1.1, 1.58, 21.62], [-5.38, 2.35, 33.26], [-3.94, 3.89, 32.97], [-5.37, 4.41, 31.4], [-5.37, 2.29, 31.1], [-3.94, 2.79, 29.49], [-5.37, 4.37, 29.18], [-3.94, 4.88, 27.59], [-3.94, 2.74, 27.27], [-5.38, 3.24, 25.68], [-3.95, 4.84, 25.38], [-3.95, 1.63, 23.81], [-5.39, 3.21, 23.45], [-3.92, 3.73, 21.93], [-2.56, 5.35, 21.65], [-6.81, 6.07, 33.26], [-5.37, 0.17, 32.97], [-6.81, 0.69, 31.4], [-6.81, 6.01, 31.1], [-5.38, 6.51, 29.49], [-6.81, 0.65, 29.18], [-5.37, 1.15, 27.59], [-5.37, 6.46, 27.27], [-6.81, 6.96, 25.67], [-5.38, 1.12, 25.37], [-5.38, 5.33, 23.79], [-6.81, 6.92, 23.42], [-5.34, 7.43, 21.88], [-3.89, 1.63, 21.65], [-8.24, 2.35, 33.26], [-6.8, 3.89, 32.97], [-8.24, 4.41, 31.4], [-8.24, 2.29, 31.1], [-6.81, 2.79, 29.49], [-8.24, 4.37, 29.18], [-6.81, 4.88, 27.59], [-6.81, 2.74, 27.27], [-8.23, 3.24, 25.67], [-6.81, 4.84, 25.36], [-6.81, 1.6, 23.74], [-8.23, 3.2, 23.42], [-6.8, 3.67, 21.86], [-5.35, 5.29, 21.61], [-1.08, 6.07, 33.26], [-8.24, 0.17, 32.97], [-1.08, 0.69, 31.4], [-1.08, 6.01, 31.1], [-8.24, 6.51, 29.49], [-1.08, 0.65, 29.18], [-8.24, 1.15, 27.59], [-8.24, 6.46, 27.27], [-1.07, 6.96, 25.68], [-8.23, 1.12, 25.36], [-8.23, 5.32, 23.74], [-1.07, 6.93, 23.45], [-8.25, 7.39, 21.86], [-6.79, 1.55, 21.48], [-2.51, 2.35, 33.26], [-1.08, 3.89, 32.97], [-2.51, 4.41, 31.4], [-2.51, 2.29, 31.1], [-1.08, 2.79, 29.49], [-2.51, 4.37, 29.18], [-1.08, 4.88, 27.59], [-1.08, 2.74, 27.27], [-2.5, 3.25, 25.69], [-1.07, 4.84, 25.37], [-1.06, 1.61, 23.79], [-2.5, 3.22, 23.48], [-1.11, 3.71, 21.88], [-8.26, 5.27, 21.48]], "relaxed_positions_A": [[-4.3, 0.01, 7.06], [-2.15, 1.24, 8.25], [-4.3, 2.48, 8.72], [-4.3, 0.0, 9.73], [-2.15, 1.24, 10.74], [-4.3, 2.48, 11.44], [-4.3, 0.0, 12.35], [-2.15, 1.24, 13.23], [-4.3, 2.48, 14.1], [-4.3, 0.0, 14.98], [-2.14, 1.26, 15.85], [-4.27, 2.44, 16.7], [-4.24, 7.38, 17.58], [-2.18, 1.16, 18.87], [-4.46, 2.33, 19.23], [-2.17, 3.4, 20.06], [-6.44, 3.73, 7.06], [-4.3, 4.96, 8.25], [-6.45, 6.2, 8.72], [-6.44, 3.72, 9.73], [-4.29, 4.96, 10.74], [-6.44, 6.2, 11.44], [-6.44, 3.72, 12.35], [-4.3, 4.96, 13.23], [-6.44, 6.2, 14.1], [-6.44, 3.72, 14.98], [-4.31, 4.98, 15.85], [-6.45, 6.23, 16.79], [-6.33, 3.65, 17.51], [-4.27, 4.88, 18.88], [-6.52, 6.12, 19.38], [-4.27, 7.12, 20.06], [-8.59, 0.01, 7.06], [-6.45, 1.24, 8.25], [-0.0, 2.48, 8.72], [-8.59, 0.0, 9.73], [-6.44, 1.24, 10.74], [0.0, 2.48, 11.44], [0.0, 0.0, 12.35], [-6.44, 1.24, 13.23], [0.0, 2.48, 14.1], [0.0, 0.0, 14.98], [-6.45, 1.26, 15.85], [-8.59, 2.51, 16.79], [-0.12, 7.37, 17.51], [-6.51, 1.1, 18.51], [-8.52, 2.4, 19.38], [-6.52, 3.65, 19.89], [-2.15, 3.73, 7.06], [-0.0, 4.96, 8.25], [-2.15, 6.2, 8.72], [-2.15, 3.72, 9.73], [-8.59, 4.96, 10.74], [-2.15, 6.2, 11.44], [-2.15, 3.72, 12.35], [0.0, 4.96, 13.23], [-2.15, 6.2, 14.1], [-2.15, 3.72, 14.98], [0.01, 4.98, 15.85], [-2.18, 6.17, 16.7], [-2.21, 3.66, 17.58], [-8.54, 4.82, 18.51], [-1.98, 6.05, 19.23], [-8.53, 7.37, 19.89], [-3.94, 6.09, 33.31], [-2.51, 0.19, 33.02], [-3.94, 0.71, 31.45], [-3.94, 6.02, 31.15], [-2.51, 6.52, 29.54], [-3.94, 0.67, 29.23], [-2.51, 1.17, 27.64], [-2.51, 6.48, 27.32], [-3.94, 6.98, 25.74], [-2.51, 1.12, 25.44], [-2.51, 5.35, 23.86], [-3.95, 6.94, 23.55], [-2.53, -0.01, 21.99], [-1.1, 1.54, 21.7], [-5.38, 2.37, 33.31], [-3.94, 3.91, 33.02], [-5.37, 4.43, 31.45], [-5.37, 2.3, 31.15], [-3.94, 2.8, 29.54], [-5.37, 4.39, 29.23], [-3.94, 4.89, 27.64], [-3.94, 2.76, 27.32], [-5.38, 3.26, 25.73], [-3.94, 4.84, 25.44], [-3.94, 1.62, 23.86], [-5.38, 3.21, 23.53], [-3.92, 3.71, 21.99], [-2.55, 5.31, 21.72], [-6.81, 6.09, 33.31], [-5.37, 0.19, 33.02], [-6.81, 0.71, 31.45], [-6.81, 6.02, 31.15], [-5.38, 6.52, 29.54], [-6.81, 0.67, 29.23], [-5.37, 1.17, 27.64], [-5.37, 6.48, 27.32], [-6.81, 6.98, 25.72], [-5.38, 1.12, 25.43], [-5.38, 5.33, 23.84], [-6.81, 6.92, 23.5], [-5.34, 7.41, 21.94], [-3.9, 1.59, 21.72], [-8.24, 2.37, 33.31], [-6.8, 3.91, 33.02], [-8.24, 4.43, 31.45], [-8.24, 2.3, 31.15], [-6.81, 2.8, 29.54], [-8.24, 4.39, 29.23], [-6.81, 4.89, 27.64], [-6.81, 2.76, 27.32], [-8.24, 3.25, 25.72], [-6.81, 4.84, 25.42], [-6.81, 1.61, 23.8], [-8.24, 3.2, 23.5], [-6.8, 3.67, 21.94], [-5.35, 5.26, 21.7], [-1.08, 6.09, 33.31], [-8.24, 0.19, 33.02], [-1.08, 0.71, 31.45], [-1.08, 6.02, 31.15], [-8.24, 6.52, 29.54], [-1.08, 0.67, 29.23], [-8.24, 1.17, 27.64], [-8.24, 6.48, 27.32], [-1.07, 6.98, 25.73], [-8.24, 1.12, 25.42], [-8.23, 5.33, 23.8], [-1.07, 6.93, 23.53], [-8.24, 7.39, 21.94], [-6.78, 1.54, 21.61], [-2.51, 2.37, 33.31], [-1.08, 3.91, 33.02], [-2.51, 4.43, 31.45], [-2.51, 2.3, 31.15], [-1.08, 2.8, 29.54], [-2.51, 4.39, 29.23], [-1.08, 4.89, 27.64], [-1.08, 2.76, 27.32], [-2.51, 3.26, 25.74], [-1.07, 4.84, 25.43], [-1.07, 1.61, 23.84], [-2.5, 3.22, 23.55], [-1.11, 3.69, 21.94], [-8.26, 5.26, 21.61]], "largest_force_eV_per_A": 0.051}, "run_times": ["structure search with the learned potential PET-MAD and D3 (148 atoms): 249 s on 16 vCPUs (AMD EPYC).", "r²SCAN+rVV10 relaxation of a slab in our DFT code, 3 runs (64 to 148 atoms): 44 to 151 s each on 16 vCPUs (AMD EPYC, Intel Xeon).", "r²SCAN+rVV10 single point of a slab in our DFT code, 3 runs (64 to 148 atoms): 27 to 157 s each on 16 vCPUs (AMD EPYC)."]}